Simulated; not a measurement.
{"formula": "Zr2CoAu", "space_group": "P4/mmm", "property": "electric field gradients and quadrupole couplings", "method": {"name": "r²SCAN", "program": "dft", "known_error": "These runs use the DFT code's usual PAW data, as the ground state did."}, "notes": ["The gradients are for atoms at rest. Vzz is the tensor's principal value of largest size. A coupling is the size of eQVzz/h, for the isotope's tabulated quadrupole moment Q (Stone, IAEA, INDC(NDS)-0833, 2021).", "Spin–orbit coupling is left out, which can move the gradients at and beside Au. In our tests it moved some heavy elements' by next to nothing, and Bi's in Bi₂Se₃ by over half.", "The gradients are those of the magnetic state, whose order, uneven filling of the orbitals or slight distortion can give a site a gradient or an asymmetry that the structure's symmetry forbids. Where it makes a site's atoms differ, the largest is given. An NQR line leaves out the hyperfine field of that order, which would split it.", "The remaining notes are on the crystal's structure and ground state.", "r²SCAN puts the magnetic metals Cr, Fe and Co too low in energy beside many of their compounds, so one that has been made can seem unstable, most of all where that element is among its competing phases.", "r²SCAN can give a metal moments that are too large, or that the real one lacks, and can choose the wrong order."], "caution": "Some of these results are doubtful; see the notes after them.", "values": {"sites": {"Zr": {"Vzz_1e21_V_per_m2": 1.69, "asymmetry": 0.0, "isotope": "91Zr", "quadrupole_coupling_size_MHz": 7.17, "highest_NQR_line_MHz": 2.15}, "Co": {"Vzz_1e21_V_per_m2": 2.07, "asymmetry": 0.0, "isotope": "59Co", "quadrupole_coupling_size_MHz": 21.0, "highest_NQR_line_MHz": 4.51}, "Au": {"Vzz_1e21_V_per_m2": -12.9, "asymmetry": 0.0, "Vzz_axis": "along c", "isotope": "197Au", "quadrupole_coupling_size_MHz": 171, "highest_NQR_line_MHz": 85.3}}}, "structure": {"cell": {"a": 3.233, "c": 6.993}, "sites": [["Zr", "2g", 0, 0, 0.2283], ["Co", "1c", 0.5, 0.5, 0], ["Au", "1d", 0.5, 0.5, 0.5]], "relaxed_in": "r²SCAN", "starting_structure": "a calculated one from the Alexandria database"}, "ground_state": {"method": "r²SCAN", "program": "dft", "energy_above_hull_meV_per_atom": 57, "magnetic_order": "antiferromagnetic"}, "notes_on_the_results": {"notes": ["By Löwdin's projections in the DFT code, Au's d orbitals hold 9.56 electrons, and dxy + dx²−y² − (dxz + dyz)/2 − dz² is +0.02, with z along the axis of Vzz. These counts move charge from anions to cations, so they compare only between sites with like neighbours, and to about 0.03 electron. A positive imbalance makes Vzz more positive, but uneven p orbitals, which aren't counted, often outweigh it.", "The gradient at Au is less sure than the known error says. Those of linear gold(I) were 11 to 38% too small, and those of square-planar gold(III) up to 1.9 mm/s off, most of all where the measured one is near zero.", "At Zr and Co, a coarser mesh of k-points may change the gradient by up to a quarter, or by 0.04 × 10²¹ V/m² where it is small.", "The remaining notes are on the crystal's structure and ground state.", "The crystal's relaxation began in space group P2/m with 4 atoms in the primitive cell, and ended within 0.03 Å of the higher symmetry of space group P4/mmm."]}, "run_times": {"this_property": ["r²SCAN single point with electric field gradients (8 atoms, 2,592 k-points, spin-polarised): 31 s on 16 vCPUs (AMD EPYC).", "r²SCAN single point with electric field gradients on a coarser k-mesh as a check (8 atoms, 1,200 k-points, spin-polarised): 2.5 min on 4 vCPUs (Intel Xeon).", "r²SCAN single point (8 atoms, 1,452 k-points, spin-polarised): 34 s on 16 vCPUs (Intel Xeon).", "Together these used 27 vCPU-minutes."]}}